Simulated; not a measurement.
{"material": "amorphous SiO₂/largely crystalline HfO₂ with an oxide layer of 75% Ti and 25% W", "family": "dipole layers between amorphous silica and largely crystalline hafnia", "design": {"dopant": "W", "codopant": "Ti", "share": 75}, "added_cations_1e14_per_cm2": {"Ti": 5.44, "W": 1.81}, "method": "Learned potentials made this structure. NEP89 quenched the two films, and PET-MAD relaxed them, and then, with every mass set to 25 u, melted the middle of the stack at 5000 K, held it at 3200 K for 4.5 ps, cooled it to 1400 K in 9 ps and then to 100 K, and relaxed it. r²SCAN at 500 eV (PAW, Γ point, dipole correction) then relaxed it for up to 12 steps, towards 0.12 eV/Å. Atoms tagged 0 stayed where the potentials put them, and those tagged 2 moved as one body. The undoped stacks' and crystalline oxides' values were calculated beforehand in the DFT code, with the same PAW files. A threshold shift is the vacuum step of a blank, which is the same stack with a layer of HfO₂, less this stack's.", "check_against_measurements": "This method missed its check: for six elements, differences between mean shifts were 0.32 V off, where 0.25 was allowed and predicting no change gives 0.44. That supports a large change's direction, and not its size. The other quantities are unchecked. Measured with Ti alone, in other stacks: about +0.25 V for 1 nm of its oxide (Maeng et al., Applied Physics Letters 96, 082905, 2010). No measured shift was compared for W.", "limits": "There is no silicon channel, gate metal or fixed charge, and the layer was put at the interface by hand. The potentials have no explicit long-range electrostatics. PET-MAD's energies favour large dipoles more than r²SCAN's do, so it probably exaggerates differences between layers. The slab's free faces can set its gap. The melt's height is fixed by an assumed volume for each oxide, which the added thickness mostly repeats.", "note": "This is one small glass. Its step scatters from glass to glass by 0.6 to 1.2 V, depending on the layer, so only the mean of many is a prediction. A state's shares are as the DFT code divides it among the atoms, and another division would give other shares.", "zero_of_the_shifts": "The blank only adds HfO₂ to HfO₂, which should shift nothing, yet its vacuum step lies 0.26 ± 0.05 V from that of the stack with no layer, for an unknown cause. So the zero of these shifts is unsure by about that much, and those from the blank were mostly more negative than the measured ones. This layer's mean shift is negative from the blank and positive from the stack with no layer, so the calculation doesn't show which way it moves a threshold.", "threshold_shift_of_all_cells_V": {"mean": -0.244, "standard_error": 0.078, "cells": 125, "mean_from_the_stack_with_no_layer": 0.011}, "r2SCAN": {"vacuum_step_hafnia_less_silica_eV": -1.458, "slab_gap_eV": 2.862, "highest_filled_state_shares": {"O": 0.96, "Si": 0.0, "Hf": 0.04, "Ti": 0.0, "W": 0.0}, "lowest_empty_state_shares": {"O": 0.23, "Si": 0.0, "Hf": 0.03, "Ti": 0.65, "W": 0.1}, "threshold_shift_V": 0.691, "largest_force_left_eV_per_angstrom": 0.102, "dopants": {"Ti": {"effective_coordination_number": 4.41, "oxygen_bond_angstrom": 1.883, "share_of_its_oxygens_on_Si": 0.21, "share_of_its_oxygens_on_Hf": 0.5}, "W": {"effective_coordination_number": 3.96, "oxygen_bond_angstrom": 1.77, "share_of_its_oxygens_on_Si": 0.0, "share_of_its_oxygens_on_Hf": 0.5}}, "Si_O_Si_bridges": 45, "oxygens_on_one_Si": 6, "O_O_bonds": 0}, "structure_from_the_learned_potentials": {"cell_angstrom": [10.5, 10.5, 30.0], "elements": "O Si Si O O Si Si O O Si O O O O O O Si Si O O O O O Si O O O O O Si O O Si Si Si O O O O O Si O Si O O Si O Si O O O O O O Si Si Si O Si O Si O O O O O Si Si Si O O O O O Hf O O O O O Hf O Hf O Hf O O O O Hf O O O O O Hf O Hf Hf O Hf O O Hf Hf O O O O Hf O O Hf O O Hf Hf O Hf Hf O Hf Hf O O O Hf O O O O Hf O Hf O O Hf Hf O O O O O O Ti Ti O O Ti O Ti O O O Ti O O O W O O O O O O W O O O Ti", "tags": "10001001011011011111001100001111101001110010110010011001110010110010011122221221212122121122222112222121121211221221121211111121211221122211111111111111111111111111111111", "positions_angstrom": [[1.156, 2.165, 10.865], [0.858, 0.258, 6.826], [0.683, 7.931, 6.478], [0.767, 7.976, 8.108], [4.703, 1.712, 13.383], [5.648, 7.048, 6.733], [1.409, 3.101, 6.891], [0.318, 10.327, 18.467], [6.904, 7.275, 5.68], [4.281, 2.644, 12.116], [1.003, 7.86, 12.574], [8.52, 2.298, 8.354], [5.588, 3.545, 11.808], [5.888, 10.462, 12.19], [2.857, 6.079, 8.198], [7.565, 9.758, 16.556], [0.75, 6.339, 12.024], [5.835, 0.581, 13.688], [9.68, 6.203, 11.721], [1.966, 8.904, 10.36], [10.346, 3.455, 6.633], [1.143, 9.414, 5.944], [9.899, 0.729, 12.17], [9.062, 0.102, 10.936], [4.306, 6.373, 6.077], [8.108, 4.556, 7.132], [7.948, 8.412, 7.765], [8.141, 2.042, 5.88], [8.142, 9.387, 11.443], [8.038, 2.813, 9.803], [9.02, 3.787, 10.697], [1.465, 6.204, 10.573], [4.513, 7.308, 11.859], [8.178, 8.204, 6.144], [6.553, 9.349, 11.273], [1.36, 10.481, 8.349], [1.685, 6.778, 5.95], [3.65, 1.991, 10.723], [6.216, 9.537, 9.71], [3.155, 3.614, 12.763], [8.206, 0.493, 6.434], [6.148, 6.028, 7.881], [1.841, 3.815, 13.661], [6.993, 0.261, 7.529], [1.143, 5.181, 13.086], [2.044, 8.981, 11.985], [1.627, 2.932, 8.478], [8.802, 3.104, 6.957], [10.036, 9.803, 9.898], [5.395, 8.51, 7.462], [6.852, 3.969, 9.383], [0.966, 2.435, 13.451], [4.035, 6.7, 10.437], [9.749, 0.4, 6.948], [2.838, 5.842, 6.604], [2.367, 2.783, 9.967], [8.659, 5.393, 10.804], [4.712, 6.089, 12.905], [6.639, 9.308, 8.197], [1.596, 1.596, 6.258], [0.885, 1.345, 12.253], [2.412, 4.269, 6.318], [5.988, 7.93, 11.74], [8.035, 1.338, 10.519], [9.667, 7.594, 5.955], [8.064, 9.692, 5.439], [2.838, 5.829, 9.791], [0.899, 9.18, 9.199], [7.376, 5.182, 8.449], [8.509, 5.99, 9.298], [7.204, 5.575, 11.445], [3.003, 4.265, 10.095], [4.517, 6.557, 22.75], [4.187, 8.307, 24.56], [3.038, 10.057, 24.134], [6.996, 4.807, 24.514], [10.034, 6.817, 18.574], [9.44, 8.31, 24.558], [7.038, 10.061, 22.555], [6.232, 7.673, 15.553], [0.375, 1.307, 23.028], [8.2, 8.022, 20.26], [5.631, 4.806, 23.036], [8.125, 10.354, 19.031], [3.041, 3.057, 24.132], [1.744, 4.813, 24.51], [6.342, 1.323, 20.714], [7.044, 6.551, 22.553], [8.992, 7.28, 16.23], [8.255, 8.401, 18.164], [4.514, 3.057, 22.741], [4.513, 10.06, 22.75], [9.766, 6.561, 22.745], [1.742, 1.307, 24.5], [9.439, 4.813, 24.561], [1.388, 10.003, 20.336], [0.416, 1.318, 20.929], [8.294, 6.558, 24.138], [5.629, 1.31, 23.039], [9.437, 1.303, 24.556], [8.293, 3.058, 24.143], [5.656, 8.316, 20.986], [1.789, 3.061, 22.548], [7.191, 1.449, 18.033], [7.324, 3.372, 20.454], [7.045, 3.058, 22.556], [8.62, 2.43, 19.178], [9.765, 3.061, 22.752], [7.535, 6.435, 18.233], [3.433, 1.164, 18.003], [9.759, 10.058, 22.74], [6.998, 8.307, 24.506], [4.407, 4.481, 18.903], [1.789, 10.054, 22.547], [1.793, 6.557, 22.548], [1.512, 3.063, 20.473], [6.485, 6.668, 20.043], [4.184, 1.312, 24.56], [2.885, 7.365, 18.176], [3.041, 6.556, 24.136], [0.651, 3.22, 18.648], [5.248, 9.312, 16.646], [9.83, 6.511, 20.519], [5.285, 10.109, 14.842], [2.749, 8.947, 19.396], [4.063, 7.804, 16.782], [0.38, 4.812, 23.033], [6.312, 8.587, 18.551], [1.746, 8.309, 24.505], [1.259, 1.607, 16.971], [2.58, 1.185, 19.75], [8.292, 10.057, 24.136], [6.995, 1.312, 24.515], [6.777, 9.876, 20.433], [2.5, 5.326, 17.966], [4.186, 4.803, 24.555], [0.379, 8.311, 23.03], [5.627, 8.309, 23.036], [0.374, 8.292, 20.908], [5.324, 0.421, 18.11], [5.783, 4.768, 20.742], [7.974, 4.414, 16.555], [5.133, 4.963, 16.855], [7.694, 6.1, 13.821], [10.272, 1.643, 18.095], [1.197, 9.927, 16.683], [6.17, 2.12, 16.328], [6.186, 4.072, 14.393], [8.574, 0.175, 15.292], [1.346, 8.227, 17.046], [9.219, 5.709, 17.308], [10.339, 10.16, 15.445], [8.262, 5.198, 20.424], [0.455, 4.852, 20.915], [1.739, 3.915, 17.022], [3.514, 8.458, 12.396], [3.272, 3.79, 20.281], [8.308, 9.018, 14.045], [6.32, 3.896, 16.138], [3.481, 3.054, 17.582], [8.887, 1.5, 16.774], [2.147, 3.972, 15.238], [7.374, 1.021, 14.147], [1.828, 0.014, 12.48], [0.092, 4.807, 16.7], [7.807, 7.521, 14.826], [4.581, 6.458, 19.188], [6.209, 3.241, 18.682], [3.107, 10.253, 16.642], [6.145, 5.006, 12.734]]}, "structure_after_r2SCAN": {"cell_angstrom": [10.5, 10.5, 30.0], "elements": "O Si Si O O Si Si O O Si O O O O O O Si Si O O O O O Si O O O O O Si O O Si Si Si O O O O O Si O Si O O Si O Si O O O O O O Si Si Si O Si O Si O O O O O Si Si Si O O O O O Hf O O O O O Hf O Hf O Hf O O O O Hf O O O O O Hf O Hf Hf O Hf O O Hf Hf O O O O Hf O O Hf O O Hf Hf O Hf Hf O Hf Hf O O O Hf O O O O Hf O Hf O O Hf Hf O O O O O O Ti Ti O O Ti O Ti O O O Ti O O O W O O O O O O W O O O Ti", "tags": "10001001011011011111001100001111101001110010110010011001110010110010011122221221212122121122222112222121121211221221121211111121211221122211111111111111111111111111111111", "positions_angstrom": [[1.059, 2.161, 10.85], [0.858, 0.258, 6.826], [0.683, 7.931, 6.478], [0.767, 7.976, 8.108], [4.472, 1.56, 13.401], [5.648, 7.048, 6.733], [1.409, 3.101, 6.891], [-0.279, 10.049, 18.595], [6.904, 7.275, 5.68], [4.133, 2.581, 12.192], [0.992, 7.853, 12.578], [8.52, 2.298, 8.354], [5.468, 3.439, 11.878], [5.796, 10.33, 12.267], [2.857, 6.079, 8.198], [7.1, 9.534, 16.68], [0.699, 6.337, 12.034], [5.558, 0.415, 13.762], [9.623, 6.191, 11.766], [1.953, 8.902, 10.363], [10.346, 3.455, 6.633], [1.143, 9.414, 5.944], [9.827, 0.687, 12.157], [9.014, 0.069, 10.912], [4.306, 6.373, 6.077], [8.108, 4.556, 7.132], [7.948, 8.412, 7.765], [8.141, 2.042, 5.88], [8.101, 9.364, 11.457], [8.023, 2.802, 9.802], [9.008, 3.769, 10.697], [1.388, 6.21, 10.564], [4.467, 7.292, 11.83], [8.178, 8.204, 6.144], [6.514, 9.302, 11.287], [1.36, 10.481, 8.349], [1.685, 6.778, 5.95], [3.537, 1.981, 10.767], [6.213, 9.544, 9.715], [3.052, 3.56, 12.914], [8.206, 0.493, 6.434], [6.148, 6.028, 7.881], [1.673, 3.782, 13.718], [6.993, 0.261, 7.529], [1.092, 5.18, 13.098], [2.022, 8.982, 11.987], [1.627, 2.932, 8.478], [8.802, 3.104, 6.957], [10.012, 9.782, 9.883], [5.395, 8.51, 7.462], [6.852, 3.969, 9.383], [0.812, 2.417, 13.429], [3.967, 6.704, 10.416], [9.749, 0.4, 6.948], [2.838, 5.842, 6.604], [2.292, 2.787, 9.989], [8.602, 5.36, 10.865], [4.608, 6.061, 12.87], [6.639, 9.308, 8.197], [1.596, 1.596, 6.258], [0.795, 1.327, 12.235], [2.412, 4.269, 6.318], [5.964, 7.85, 11.675], [7.993, 1.317, 10.497], [9.667, 7.594, 5.955], [8.064, 9.692, 5.439], [2.768, 5.829, 9.791], [0.899, 9.18, 9.199], [7.376, 5.182, 8.449], [8.439, 5.999, 9.371], [7.169, 5.445, 11.575], [2.918, 4.271, 10.149], [3.802, 6.367, 22.874], [3.472, 8.117, 24.685], [2.323, 9.867, 24.259], [6.28, 4.617, 24.638], [9.502, 6.613, 18.732], [8.725, 8.12, 24.682], [6.323, 9.871, 22.679], [5.733, 7.489, 15.622], [-0.341, 1.118, 23.152], [7.57, 7.836, 20.408], [4.916, 4.617, 23.16], [7.493, 10.187, 19.195], [2.326, 2.867, 24.256], [1.028, 4.623, 24.635], [5.643, 1.134, 20.875], [6.329, 6.361, 22.677], [8.501, 7.174, 16.424], [7.685, 8.238, 18.33], [3.799, 2.867, 22.866], [3.798, 9.87, 22.874], [9.05, 6.371, 22.869], [1.027, 1.118, 24.625], [8.724, 4.623, 24.685], [0.772, 9.786, 20.462], [-0.235, 1.123, 20.996], [7.579, 6.368, 24.262], [4.914, 1.12, 23.164], [8.722, 1.113, 24.68], [7.577, 2.868, 24.267], [5.0, 8.121, 21.096], [1.074, 2.871, 22.672], [6.628, 1.31, 18.179], [6.674, 3.189, 20.617], [6.329, 2.868, 22.681], [8.001, 2.255, 19.378], [9.05, 2.872, 22.877], [7.003, 6.256, 18.374], [2.872, 0.968, 18.171], [9.044, 9.868, 22.864], [6.283, 8.117, 24.631], [3.82, 4.276, 19.034], [1.074, 9.865, 22.672], [1.078, 6.367, 22.672], [0.866, 2.896, 20.602], [5.875, 6.485, 20.175], [3.468, 1.122, 24.684], [2.357, 7.179, 18.264], [2.326, 6.366, 24.26], [0.063, 3.043, 18.748], [4.734, 9.142, 16.718], [9.177, 6.327, 20.66], [4.926, 9.972, 14.906], [2.136, 8.726, 19.517], [3.551, 7.643, 16.881], [-0.335, 4.622, 23.158], [5.727, 8.397, 18.64], [1.03, 8.12, 24.629], [0.729, 1.345, 17.185], [1.993, 0.958, 19.908], [7.577, 9.867, 24.261], [6.28, 1.122, 24.64], [6.081, 9.706, 20.53], [1.937, 5.153, 18.048], [3.47, 4.613, 24.679], [-0.337, 8.121, 23.154], [4.912, 8.119, 23.16], [-0.295, 8.117, 21.044], [4.793, 0.239, 18.231], [5.121, 4.588, 20.874], [7.44, 4.242, 16.728], [4.563, 4.737, 16.972], [7.409, 5.954, 14.012], [9.727, 1.416, 18.306], [0.689, 9.723, 16.82], [5.664, 2.0, 16.44], [5.717, 4.004, 14.466], [8.13, 0.0, 15.459], [0.837, 8.01, 17.095], [8.696, 5.552, 17.439], [9.886, 10.011, 15.544], [7.601, 5.02, 20.6], [-0.224, 4.639, 21.043], [1.207, 3.76, 17.098], [3.502, 8.468, 12.383], [2.62, 3.622, 20.381], [7.826, 8.89, 14.158], [5.801, 3.768, 16.205], [2.891, 2.847, 17.724], [8.375, 1.296, 16.981], [1.744, 3.884, 15.337], [7.042, 0.927, 14.311], [1.772, 0.016, 12.464], [-0.449, 4.628, 16.792], [7.356, 7.405, 14.987], [4.007, 6.263, 19.275], [5.58, 3.029, 18.87], [2.605, 10.075, 16.774], [5.997, 4.917, 12.792]]}, "run_times": ["melt and quench of 2 cells with the learned potential PET-MAD, 64 runs (170 atoms): 3,708 to 6,446 s each on 4 vCPUs (AMD EPYC).", "r²SCAN relaxation, 128 runs (170 atoms): 111 to 1,023 s each on 16 vCPUs (AMD EPYC, Intel Xeon).", "HSE06 single point, 4 runs (170 atoms): 633 to 946 s each on 16 vCPUs (AMD EPYC, Intel Xeon)."]}